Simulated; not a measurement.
{"formula": "Zr8Pd3In", "space_group": "P4/mmm", "property": "relaxed structure and formation energy", "method": {"name": "r²SCAN", "program": "dft", "known_error": "On alloys and other crystals with few anions or none in our tests, it missed measured formation enthalpies by 0.05 eV per atom and volumes by 1.5% on average. Its competing phases and elements may have used any of our builds. Put on one zero, their energies agreed within 0.13 meV per atom in nine of ten, but about one magnetic run in fifty ended in another state."}, "notes": ["A learned potential took the relaxation's first steps, and DFT finished it. No distortion of lower symmetry was looked for, except any that an order of spins or orbitals brings, so the crystal may be unstable against one.", "The hull is built from a list of measured and predicted phases of these elements, in the same method. Most of those were relaxed by a learned potential and then loosely by DFT, which in a few left the potential's cell as it was.", "In our tests the cohesive energies of 22 transition metals missed by 0.4 eV per atom on average, and a compound carries its elements' errors in proportion.", "The states at the Fermi level are averaged over about 0.1 eV.", "A label such as Zr1 counts that element's sites, in the structure's order.", "The formation energy is relative to ω-Zr (lower in r²SCAN than its usual form), fcc Pd (ferromagnetic in r²SCAN, unlike the real metal; the moments lower that metal by about 10 meV per Pd atom) and tetragonal In.", "Our list of phases has no other structure of this formula, so none was compared."], "values": {"formation_energy_eV_per_atom": -0.435, "energy_above_hull_meV_per_atom": 24, "cohesive_energy_eV_per_atom": 5.45, "band_gap_eV": 0.0, "states_at_fermi_level_per_eV_per_atom": 0.73, "unenhanced_sommerfeld_coefficient_mJ_per_K2_per_mol_of_atoms": 1.73, "density_g_per_cm3": 7.77, "volume_Å3_per_atom": 20.74, "magnetic_order": "none", "dimensions_of_bonding": 3, "is_polar": false, "nearest_neighbours_Å": {"Zr–Pd": 2.9, "Zr–In": 3.11}, "neighbours": {"Zr1, Zr2 and Zr3": "4 Pd at 2.90 to 2.91 Å and 9 Zr at 3.10 to 3.40 Å", "Zr4": "4 In at 3.11 Å and 8 Zr (4 at 3.13 and 4 at 3.33 Å)", "Pd1 and Pd2": "8 Zr at 2.90 to 2.91 Å and 4 Pd at 3.33 Å", "In": "8 Zr at 3.11 Å and 4 In at 3.33 Å [cuboctahedron]"}, "lowest_mixture_of_other_formulas": [{"formula": "Zr2Pd", "space_group": "I4/mmm", "share_of_atoms": 0.65, "formation_energy_eV_per_atom": -0.49, "structure_is_from": "the Materials Project"}, {"formula": "Zr3In", "space_group": "Pm-3m", "share_of_atoms": 0.267, "formation_energy_eV_per_atom": -0.298, "structure_is_from": "the Materials Project"}, {"formula": "Zr2Pd2In", "space_group": "P4_2/mnm", "share_of_atoms": 0.083, "formation_energy_eV_per_atom": -0.726, "structure_is_from": "the Materials Project"}], "energy_above_that_mixture_meV_per_atom": 24}, "structure": {"cell": {"a": 3.332, "c": 22.417}, "sites": [["Zr", "2g", 0, 0, 0.1657], ["Zr", "2g", 0, 0, 0.3173], ["Zr", "2h", 0.5, 0.5, 0.0755], ["Zr", "2h", 0.5, 0.5, 0.4094], ["Pd", "1a", 0, 0, 0], ["Pd", "2h", 0.5, 0.5, 0.2419], ["In", "1b", 0, 0, 0.5]], "relaxed_in": "r²SCAN", "before_relaxation": {"source": "a calculated one, made by putting other elements into a structure from the Materials Project or the Crystallography Open Database and relaxing it with the learned potential PET-OMat", "space_group": "P4/mmm", "cell": {"a": 3.354, "c": 22.306}, "sites": [["Zr", "2g", 0, 0, 0.1647], ["Zr", "2g", 0, 0, 0.3165], ["Zr", "2h", 0.5, 0.5, 0.0754], ["Zr", "2h", 0.5, 0.5, 0.408], ["Pd", "1a", 0, 0, 0], ["Pd", "2h", 0.5, 0.5, 0.241], ["In", "1b", 0, 0, 0.5]]}}, "notes_on_the_results": {"notes": ["No lower state came from starting with parallel or opposed spins."]}, "run_times": {"relaxation_and_ground_state": ["The learned potential PET-MAD, first guess at the structure, which DFT may not use (12 atoms): 18 s on 4 vCPUs (AMD EPYC).", "r²SCAN single point, 10 runs (12 atoms): from 10 s (128 k-points, light settings) to 40 s (128 k-points, spin-polarised, light settings) on 4 vCPUs (AMD EPYC), summing to 3.6 min.", "r²SCAN single point, 3 runs (24 atoms, spin-polarised, light settings): from 15 s (64 k-points) to 18 s (81 k-points) on 16 vCPUs (AMD EPYC), summing to 50 s.", "r²SCAN relaxation (12 atoms, 144 k-points, 6 steps): 12 s on 16 vCPUs (AMD EPYC).", "r²SCAN single point with band energies (12 atoms, 196 k-points, bands at 100 k-points): 14 s on 16 vCPUs (AMD EPYC).", "Together these used 36 vCPU-minutes."]}}